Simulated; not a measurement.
{"subject": "A step of wet etching: the Ta–O bond of TaO(OH)₂–OTaO(OH)₂, attacked in water by H₃PO₄, with 6 further water molecules", "context": "The cluster is a free molecule that stands for one site of Ta₂O₅, with no lattice to hold it. A metal starts with at most four neighbours here, fewer than it has in many solids, and so may react far more easily than its film. Its levels include its uptake of water, which is taken to be fast, so they aren't like for like with a nonmetal's. It can take up only the case's own few waters, which it shares with any second metal, so it may still have too few. The etchant is met in hot phosphoric acid. Clusters and etchants are crossed systematically, so this needn't be a workable etch, and one step's rate isn't a film's etch rate.", "cluster_smiles": "[O]=[Ta]([OH])([OH])[O:2][Ta:1](=[O])([OH])[OH]", "etchant_smiles": "[OH:3]P(O)(O)=O", "numbered_atoms": "1 is the centre, 2 leaves it, and 3 or an atom like it attacks. Protons on N, O, S and halogens are free to move, so the names are of the starting forms.", "total_charge": 0, "method": {"search": "A learned potential (OrbMol-v2), with a correction for the solvent that we fitted to DFT, searched at random for the complexes, intermediates and saddles, with protons passing directly or by way of the other molecules. It kept only paths on which the named etchant breaks the named bond, though a water may bind the centre too, and which leave the cluster's other bonds whole. So an attack by another of the molecules, on another bond or on a capping group may be faster. It also left out structures with a further bridge to a metal, which can be much lower. Most of that search ran on a quicker network that we taught to copy the potential, which then refined the lowest. A second search tried more of the waters on each metal, and other ways of sharing them and their protons, at the minima and saddles of the likelier paths, and a third did so again at those that then seemed to decide the barrier. DFT converged those that seemed clearly lower, and ωB97M-V chose among them. B3LYP-D4 binds each of a metal's ligands about 10 kJ/mol more weakly than ωB97M-V. That, and its liking for H₃O⁺, were then allowed for in choosing those forms, the paths and the side wells. All structures are closed shells, so no path by way of radicals, or of the solid's own electrons and holes, was searched.", "structures_and_vibrations": "B3LYP-D4 in PySCF, in a C-PCM continuum of water with SMD's radii (but at least 2 Å for metals), then converged the lowest candidates, followed each saddle downhill to both its ends by relaxations in short steps, and gave the vibrations, by differences of its forces. Its basis is def2-SVP on H to F, and def2-TZVP on heavier atoms without the main groups' f functions, with diffuse functions on N, chalcogens and halogens. Every structure, vibration and energy here is from DFT or beyond. ", "energies": "Final energies are single points by PySCF, in the def2-TZVPD basis with density fitting, in SMD's continuum of water at 25 °C, with SMD18's radii for Br and I and at least 2 Å for each metal. Elements past Kr have def2's scalar-relativistic core potentials, and there is no other relativity, no spin–orbit coupling and no counterpoise correction. The second continuum is C-PCM, with 1.2 times the van der Waals radii (1.32 Å for H, and at least 2.4 Å for metals) and no surface tensions. The values in a vacuum are on the same structures. There most ions with two or more negative charges don't bind their last electrons, which only the basis holds in. CCSD(T) is a composite estimate of its basis limit in a vacuum, with ωB97M-V's solvation energy added: Hartree–Fock in quadruple zeta, MP2's correlation extrapolated from triple and quadruple zeta (both by PySCF), and Psi4's DLPNO-CCSD(T) less its local MP2 in triple zeta, with its normal cut-offs, but for a tight one on pairs and looser ones on triples. The bases are jun-cc-pV(n+d)Z for H, B to F and Al to Cl, cc-pwCVnZ for the d block, and aug-cc-pwCVnZ less its highest diffuse shell for the heavier p block, with core potentials from Cu on. The d block's outer cores and the heavier p block's d shells are correlated, and other cores are frozen. On 14 small reactions of ours, the local approximation was 0.014 eV (0.6% of their mean size) from canonical CCSD(T) on average, and at most 0.04 eV (3%), and bound every complex a little too weakly.", "charges_and_bond_orders": "Charges, Wiberg's bond orders (both in intrinsic atomic orbitals) and frontier levels are ωB97M-V's in SMD. Atoms are numbered by their lines in that point's own structure, and angles are in degrees.", "free_energies": "A free energy adds to each method's energy the zero-point and thermal terms of a rigid rotor and harmonic oscillator, with Grimme's free-rotor entropy for soft modes, at 1 mol/L. Each state is the lowest arrangement that was found for it, with no symmetry number or entropy of conformers, so values are for one bond. Changes of conformer and of hydrogen bonds, the moves of protons away from an intermediate's centre or within the reactants' and products' complexes, and a metal's uptake of water are all taken to be fast.", "barriers_and_rates": "The barrier is the largest rise in free energy along the path, from the separate reactants, their complex, or any intermediate that is reached before that rise's top. B3LYP-D4, with estimated thermal terms, judges which minima off the path are so reached. But where such a minimum seemed deep enough to raise the barrier, and its way in lay within about 30 kJ/mol of that top, ωB97M-V at 25 °C settles it for all methods. Every method's barrier is along the path that is lowest by ωB97M-V, which needn't be its own lowest. Rates are Eyring's, with no tunnelling or recrossing. The continuum is that of pure water at 25 °C at every temperature, which is a rough stand-in for a hot or concentrated bath, and its own entropy is counted in the energy. Bringing molecules together costs a gas's entropy here, so a barrier from the separate reactants probably grows too fast with temperature, by roughly 15 kJ/mol in 100 K, and these rates give no reliable activation energy."}, "known_errors": "These calculations missed their check against measurements, in every method. On 31 measured rates of molecules in water, ωB97M-V's barriers are 13 kJ/mol (17%) off on average, which is over a hundredfold in rate. It orders 49 of 53 clearly different pairs of molecules' rates rightly, but its differences are about as far off as the measured ones are large. Against 19 etch rates of Si, Ge and their compounds, each taken as one site's barrier, it's 27 kJ/mol (30%) off, and orders only 16 of 21 clear pairs rightly, so it doesn't predict selectivities. Its 22 activation energies are 30 kJ/mol (51%) too low on average. No molecule tested an oxidation, fluoride's attack on Si, or any bond of Si or Ge but Si–O, and nothing tested HfO₂, ZrO₂, a low-k film or any III–V compound but AlN. For metals, ωB97M-V's barriers are 15 kJ/mol (29%) too low on average for eight exchanges on dissolved Al and Ga. Against nine etch rates of metals' oxides they are 44 (54%) too low, and order only 8 of 14 clear pairs rightly. In our own tests, three new searches in place of the one, with an earlier and less thorough way of following them up, moved 102 barriers by 4 kJ/mol (6%) on average, 13 of them by over 10, and by at most 26. Converging and vibrating the structures again in a triple-zeta basis on every atom moved 21 smaller cases' barriers by 1.2 kJ/mol (1.4%) on average, and by at most 4. The forces leave out the grid's response. Adding it, on a finer grid, moved 34 structures' free energies by 0.3 kJ/mol on average (0.4% of a typical barrier), and by at most 3.", "separate_reactants": {"about": "The zero of every level is the cluster alone at 1 mol/L, and the etchant together with its waters at 1 mol/L, each in the continuum. Its metal has taken up no more water there, so the other levels include any that it then binds.", "cluster": {"centre": "Ta6", "centre's_charge": 2.02, "centre's_neighbours": [{"atoms": "Ta6–O5", "group": "O(Ta), which leaves", "length_ang": 1.925, "bond_order": 0.86, "charge": -0.82, "hydrogen_bonds_accepted": 0}, {"atoms": "Ta6–O7", "group": "O", "length_ang": 1.758, "bond_order": 1.72, "charge": -0.82, "hydrogen_bonds_accepted": 0, "angle_from_the_leaving_atom": 108}, {"atoms": "Ta6–O8", "group": "OH", "length_ang": 1.923, "bond_order": 0.92, "charge": -0.82, "hydrogen_bonds_accepted": 0, "angle_from_the_leaving_atom": 110}, {"atoms": "Ta6–O9", "group": "OH", "length_ang": 1.923, "bond_order": 0.91, "charge": -0.82, "hydrogen_bonds_accepted": 0, "angle_from_the_leaving_atom": 110}], "highest_filled_eV": -11.182, "lowest_empty_eV": 0.544}, "etchant_with_its_waters": {"molecules": "H₃PO₄ + 6 H₂O", "highest_filled_eV": -11.023}}, "mechanism": "binding first: the metal takes a new group, beside its waters or in place of one, and the bond breaks afterwards", "lowest_path_found": [{"point": "the reactants' complex", "molecules": "Ta₂H₁₃O₁₁⁺ + H₂PO₄⁻ + 2 H₂O", "free_energy_at_25_C_kJ_per_mol": {"ωB97M-V": -121.7, "PBE0-D3(BJ)": -94.4, "r²SCAN-D4": -116.9, "LC-ωPBE-D3(BJ)": -123.7, "ωB97M-V in C-PCM": -163.4}, "energy_without_thermal_terms_by_ωB97M-V_kJ_per_mol": -211.6, "centre": "Ta6", "centre's_charge": 2.0, "centre's_neighbours": [{"atoms": "Ta6–O5", "group": "O(Ta), which leaves", "length_ang": 1.936, "bond_order": 0.85, "charge": -0.8, "hydrogen_bonds_accepted": 0}, {"atoms": "Ta6–O7", "group": "OH", "length_ang": 1.939, "bond_order": 0.91, "charge": -0.81, "hydrogen_bonds_accepted": 0, "angle_from_the_leaving_atom": 167}, {"atoms": "Ta6–O8", "group": "OH", "length_ang": 1.907, "bond_order": 0.99, "charge": -0.79, "hydrogen_bonds_accepted": 0, "angle_from_the_leaving_atom": 96}, {"atoms": "Ta6–O9", "group": "OH₂", "length_ang": 2.287, "bond_order": 0.29, "charge": -0.72, "hydrogen_bonds_accepted": 0, "angle_from_the_leaving_atom": 83}, {"atoms": "Ta6–O18", "group": "OH", "length_ang": 2.031, "bond_order": 0.64, "charge": -0.81, "hydrogen_bonds_accepted": 2, "angle_from_the_leaving_atom": 92}, {"atoms": "Ta6–O19", "group": "OH", "length_ang": 2.014, "bond_order": 0.69, "charge": -0.82, "hydrogen_bonds_accepted": 1, "angle_from_the_leaving_atom": 85}]}, {"point": "saddle 1", "what": "Between the two ends of its descents, Ta6–O10 forms.", "unstable_mode_per_cm": "94i", "that_mode_mostly_changes": ["Ta6–O10"], "free_energy_at_25_C_kJ_per_mol": {"ωB97M-V": -81.8, "PBE0-D3(BJ)": -50.9, "r²SCAN-D4": -76.8, "LC-ωPBE-D3(BJ)": -82.3, "ωB97M-V in C-PCM": -126.6}, "energy_without_thermal_terms_by_ωB97M-V_kJ_per_mol": -173.2, "centre": "Ta6", "centre's_charge": 2.01, "centre's_neighbours": [{"atoms": "Ta6–O5", "group": "O(Ta), which leaves", "length_ang": 1.903, "bond_order": 0.92, "charge": -0.79, "hydrogen_bonds_accepted": 0}, {"atoms": "Ta6–O7", "group": "OH", "length_ang": 1.938, "bond_order": 0.92, "charge": -0.79, "hydrogen_bonds_accepted": 0, "angle_from_the_leaving_atom": 102}, {"atoms": "Ta6–O8", "group": "OH", "length_ang": 1.967, "bond_order": 0.84, "charge": -0.78, "hydrogen_bonds_accepted": 1, "angle_from_the_leaving_atom": 102}, {"atoms": "Ta6–O9", "group": "OH₂", "length_ang": 2.272, "bond_order": 0.33, "charge": -0.71, "hydrogen_bonds_accepted": 0, "angle_from_the_leaving_atom": 82}, {"atoms": "Ta6–O10", "group": "O(P)", "length_ang": 2.837, "bond_order": 0.11, "charge": -1.05, "hydrogen_bonds_accepted": 1, "angle_from_the_leaving_atom": 80}, {"atoms": "Ta6–O17", "group": "OH₂", "length_ang": 2.227, "bond_order": 0.37, "charge": -0.73, "hydrogen_bonds_accepted": 0, "angle_from_the_leaving_atom": 84}, {"atoms": "Ta6–O18", "group": "OH", "length_ang": 1.941, "bond_order": 0.89, "charge": -0.81, "hydrogen_bonds_accepted": 0, "angle_from_the_leaving_atom": 149}]}, {"point": "intermediate 1", "what": "an intermediate with the bond whole, and a new group other than water on the metal", "molecules": "Ta₂H₁₃PO₁₄ + 3 H₂O", "free_energy_at_25_C_kJ_per_mol": {"ωB97M-V": -143.9, "PBE0-D3(BJ)": -117.3, "r²SCAN-D4": -137.2, "LC-ωPBE-D3(BJ)": -149.4, "ωB97M-V in C-PCM": -186.2}, "energy_without_thermal_terms_by_ωB97M-V_kJ_per_mol": -224.9, "centre": "Ta6", "centre's_charge": 1.99, "centre's_neighbours": [{"atoms": "Ta6–O5", "group": "O(Ta), which leaves", "length_ang": 1.996, "bond_order": 0.68, "charge": -0.79, "hydrogen_bonds_accepted": 0}, {"atoms": "Ta6–O7", "group": "OH", "length_ang": 1.892, "bond_order": 1.06, "charge": -0.77, "hydrogen_bonds_accepted": 0, "angle_from_the_leaving_atom": 91}, {"atoms": "Ta6–O8", "group": "OH", "length_ang": 1.945, "bond_order": 0.88, "charge": -0.82, "hydrogen_bonds_accepted": 0, "angle_from_the_leaving_atom": 166}, {"atoms": "Ta6–O9", "group": "OH₂", "length_ang": 2.219, "bond_order": 0.36, "charge": -0.73, "hydrogen_bonds_accepted": 0, "angle_from_the_leaving_atom": 81}, {"atoms": "Ta6–O10", "group": "O(P)", "length_ang": 2.055, "bond_order": 0.57, "charge": -0.96, "hydrogen_bonds_accepted": 0, "angle_from_the_leaving_atom": 85}, {"atoms": "Ta6–O18", "group": "OH", "length_ang": 1.955, "bond_order": 0.84, "charge": -0.79, "hydrogen_bonds_accepted": 1, "angle_from_the_leaving_atom": 94}]}, {"point": "saddle 2", "what": "Between the two ends of its descents, H28 moves from O14 to O5.", "unstable_mode_per_cm": "580i", "that_mode_mostly_changes": ["O14–H28", "O5–H28"], "free_energy_at_25_C_kJ_per_mol": {"ωB97M-V": -117.1, "PBE0-D3(BJ)": -91.6, "r²SCAN-D4": -116.0, "LC-ωPBE-D3(BJ)": -124.3, "ωB97M-V in C-PCM": -149.2}, "energy_without_thermal_terms_by_ωB97M-V_kJ_per_mol": -194.3, "note": "By ωB97M-V, with the thermal terms, it lies under a neighbouring minimum, and so is no barrier from that side.", "centre": "Ta6", "centre's_charge": 2.01, "centre's_neighbours": [{"atoms": "Ta6–O5", "group": "OH(Ta), which leaves", "length_ang": 2.074, "bond_order": 0.53, "charge": -0.81, "hydrogen_bonds_accepted": 0}, {"atoms": "Ta6–O7", "group": "OH", "length_ang": 1.977, "bond_order": 0.78, "charge": -0.8, "hydrogen_bonds_accepted": 1, "angle_from_the_leaving_atom": 89}, {"atoms": "Ta6–O9", "group": "OH", "length_ang": 1.915, "bond_order": 0.98, "charge": -0.77, "hydrogen_bonds_accepted": 0, "angle_from_the_leaving_atom": 169}, {"atoms": "Ta6–O12", "group": "O(P)", "length_ang": 2.016, "bond_order": 0.66, "charge": -0.94, "hydrogen_bonds_accepted": 0, "angle_from_the_leaving_atom": 82}, {"atoms": "Ta6–O18", "group": "OH", "length_ang": 1.896, "bond_order": 1.04, "charge": -0.77, "hydrogen_bonds_accepted": 0, "angle_from_the_leaving_atom": 89}, {"atoms": "Ta6–O20", "group": "OH₂", "length_ang": 2.197, "bond_order": 0.37, "charge": -0.73, "hydrogen_bonds_accepted": 0, "angle_from_the_leaving_atom": 81}], "other_changing_bonds": [{"atoms": "O5–H28", "length_ang": 1.154, "bond_order": 0.45}, {"atoms": "O14–H28", "length_ang": 1.26, "bond_order": 0.37}]}, {"point": "intermediate 2", "what": "an intermediate with the bond whole, and a new group other than water on the metal", "molecules": "Ta₂H₁₃PO₁₄ + 3 H₂O", "free_energy_at_25_C_kJ_per_mol": {"ωB97M-V": -112.6, "PBE0-D3(BJ)": -83.3, "r²SCAN-D4": -104.6, "LC-ωPBE-D3(BJ)": -115.4, "ωB97M-V in C-PCM": -149.5}, "energy_without_thermal_terms_by_ωB97M-V_kJ_per_mol": -207.0, "centre": "Ta6", "centre's_charge": 2.0, "centre's_neighbours": [{"atoms": "Ta6–O5", "group": "OH(Ta), which leaves", "length_ang": 2.113, "bond_order": 0.48, "charge": -0.8, "hydrogen_bonds_accepted": 0}, {"atoms": "Ta6–O7", "group": "OH", "length_ang": 1.917, "bond_order": 0.97, "charge": -0.8, "hydrogen_bonds_accepted": 0, "angle_from_the_leaving_atom": 83}, {"atoms": "Ta6–O9", "group": "OH", "length_ang": 1.924, "bond_order": 0.95, "charge": -0.78, "hydrogen_bonds_accepted": 0, "angle_from_the_leaving_atom": 166}, {"atoms": "Ta6–O12", "group": "O(P)", "length_ang": 2.013, "bond_order": 0.65, "charge": -0.94, "hydrogen_bonds_accepted": 0, "angle_from_the_leaving_atom": 81}, {"atoms": "Ta6–O18", "group": "OH", "length_ang": 1.907, "bond_order": 1.0, "charge": -0.78, "hydrogen_bonds_accepted": 0, "angle_from_the_leaving_atom": 95}, {"atoms": "Ta6–O20", "group": "OH₂", "length_ang": 2.224, "bond_order": 0.35, "charge": -0.73, "hydrogen_bonds_accepted": 0, "angle_from_the_leaving_atom": 81}]}, {"point": "saddle 3", "what": "Between the two ends of its descents, H28 moves from O14 to O5.", "unstable_mode_per_cm": "582i", "that_mode_mostly_changes": ["O14–H28", "O5–H28"], "free_energy_at_25_C_kJ_per_mol": {"ωB97M-V": -92.4, "PBE0-D3(BJ)": -65.5, "r²SCAN-D4": -92.0, "LC-ωPBE-D3(BJ)": -96.3, "ωB97M-V in C-PCM": -121.6}, "energy_without_thermal_terms_by_ωB97M-V_kJ_per_mol": -169.2, "note": "By ωB97M-V, with the thermal terms, it lies under a neighbouring minimum, and so is no barrier from that side.", "centre": "Ta6", "centre's_charge": 2.0, "centre's_neighbours": [{"atoms": "Ta6–O5", "group": "OH₂(Ta), which leaves", "length_ang": 2.247, "bond_order": 0.34, "charge": -0.74, "hydrogen_bonds_accepted": 0}, {"atoms": "Ta6–O7", "group": "OH", "length_ang": 1.905, "bond_order": 1.01, "charge": -0.78, "hydrogen_bonds_accepted": 0, "angle_from_the_leaving_atom": 81}, {"atoms": "Ta6–O9", "group": "OH", "length_ang": 1.916, "bond_order": 0.97, "charge": -0.77, "hydrogen_bonds_accepted": 0, "angle_from_the_leaving_atom": 171}, {"atoms": "Ta6–O12", "group": "O(P)", "length_ang": 2.018, "bond_order": 0.64, "charge": -0.94, "hydrogen_bonds_accepted": 0, "angle_from_the_leaving_atom": 81}, {"atoms": "Ta6–O18", "group": "OH", "length_ang": 1.899, "bond_order": 1.03, "charge": -0.77, "hydrogen_bonds_accepted": 0, "angle_from_the_leaving_atom": 90}, {"atoms": "Ta6–O20", "group": "OH₂", "length_ang": 2.166, "bond_order": 0.41, "charge": -0.72, "hydrogen_bonds_accepted": 0, "angle_from_the_leaving_atom": 80}], "other_changing_bonds": [{"atoms": "O5–H28", "length_ang": 1.174, "bond_order": 0.44}, {"atoms": "O14–H28", "length_ang": 1.245, "bond_order": 0.39}], "other_imaginary_modes_counted_as_real_per_cm": ["10i"]}, {"point": "intermediate 3", "what": "an intermediate with the bond whole, and a new group other than water on the metal", "molecules": "Ta₂H₁₃PO₁₄ + 3 H₂O", "free_energy_at_25_C_kJ_per_mol": {"ωB97M-V": -85.5, "PBE0-D3(BJ)": -60.8, "r²SCAN-D4": -85.1, "LC-ωPBE-D3(BJ)": -89.2, "ωB97M-V in C-PCM": -110.3}, "energy_without_thermal_terms_by_ωB97M-V_kJ_per_mol": -169.8, "centre": "Ta6", "centre's_charge": 2.01, "centre's_neighbours": [{"atoms": "Ta6–O5", "group": "OH₂(Ta), which leaves", "length_ang": 2.33, "bond_order": 0.27, "charge": -0.7, "hydrogen_bonds_accepted": 0}, {"atoms": "Ta6–O7", "group": "OH", "length_ang": 1.895, "bond_order": 1.04, "charge": -0.77, "hydrogen_bonds_accepted": 0, "angle_from_the_leaving_atom": 79}, {"atoms": "Ta6–O9", "group": "OH", "length_ang": 1.909, "bond_order": 0.99, "charge": -0.76, "hydrogen_bonds_accepted": 0, "angle_from_the_leaving_atom": 174}, {"atoms": "Ta6–O12", "group": "O(P)", "length_ang": 1.992, "bond_order": 0.69, "charge": -0.93, "hydrogen_bonds_accepted": 0, "angle_from_the_leaving_atom": 80}, {"atoms": "Ta6–O18", "group": "OH", "length_ang": 1.921, "bond_order": 0.96, "charge": -0.78, "hydrogen_bonds_accepted": 1, "angle_from_the_leaving_atom": 87}, {"atoms": "Ta6–O20", "group": "OH₂", "length_ang": 2.141, "bond_order": 0.44, "charge": -0.72, "hydrogen_bonds_accepted": 0, "angle_from_the_leaving_atom": 83}], "imaginary_modes_counted_as_real_per_cm": ["38i", "16i"]}, {"point": "saddle 4", "what": "Between the two ends of its descents, Ta6–O5 breaks.", "unstable_mode_per_cm": "47i", "that_mode_mostly_changes": ["O5–Ta6"], "free_energy_at_25_C_kJ_per_mol": {"ωB97M-V": -77.2, "PBE0-D3(BJ)": -50.0, "r²SCAN-D4": -72.8, "LC-ωPBE-D3(BJ)": -77.4, "ωB97M-V in C-PCM": -107.1}, "energy_without_thermal_terms_by_ωB97M-V_kJ_per_mol": -162.4, "centre": "Ta6", "centre's_charge": 2.02, "centre's_neighbours": [{"atoms": "Ta6–O5", "group": "OH₂(Ta), which leaves", "length_ang": 2.884, "bond_order": 0.09, "charge": -0.7, "hydrogen_bonds_accepted": 0}, {"atoms": "Ta6–O7", "group": "OH", "length_ang": 1.975, "bond_order": 0.78, "charge": -0.82, "hydrogen_bonds_accepted": 1, "angle_from_the_leaving_atom": 74}, {"atoms": "Ta6–O9", "group": "OH", "length_ang": 1.902, "bond_order": 1.0, "charge": -0.76, "hydrogen_bonds_accepted": 0, "angle_from_the_leaving_atom": 175}, {"atoms": "Ta6–O12", "group": "O(P)", "length_ang": 2.01, "bond_order": 0.66, "charge": -0.94, "hydrogen_bonds_accepted": 0, "angle_from_the_leaving_atom": 76}, {"atoms": "Ta6–O18", "group": "OH", "length_ang": 1.874, "bond_order": 1.1, "charge": -0.73, "hydrogen_bonds_accepted": 0, "angle_from_the_leaving_atom": 85}, {"atoms": "Ta6–O20", "group": "OH", "length_ang": 1.985, "bond_order": 0.75, "charge": -0.82, "hydrogen_bonds_accepted": 1, "angle_from_the_leaving_atom": 75}]}, {"point": "the products' complex", "molecules": "TaH₇PO₉⁻ + TaH₈O₆⁺ + 2 H₂O", "free_energy_at_25_C_kJ_per_mol": {"ωB97M-V": -106.6, "PBE0-D3(BJ)": -77.7, "r²SCAN-D4": -99.1, "LC-ωPBE-D3(BJ)": -108.0, "ωB97M-V in C-PCM": -132.7}, "energy_without_thermal_terms_by_ωB97M-V_kJ_per_mol": -193.0, "centre": "Ta6", "centre's_charge": 1.93, "centre's_neighbours": [{"atoms": "Ta6–O5", "group": "OH(Ta), which leaves", "length_ang": 6.477, "bond_order": 0, "charge": -0.8, "hydrogen_bonds_accepted": 0}, {"atoms": "Ta6–O7", "group": "OH", "length_ang": 1.945, "bond_order": 0.88, "charge": -0.81, "hydrogen_bonds_accepted": 0}, {"atoms": "Ta6–O9", "group": "O", "length_ang": 1.786, "bond_order": 1.56, "charge": -0.76, "hydrogen_bonds_accepted": 2}, {"atoms": "Ta6–O12", "group": "O(P)", "length_ang": 2.042, "bond_order": 0.58, "charge": -0.94, "hydrogen_bonds_accepted": 1}, {"atoms": "Ta6–O15", "group": "OH₂", "length_ang": 2.237, "bond_order": 0.34, "charge": -0.71, "hydrogen_bonds_accepted": 0}, {"atoms": "Ta6–O18", "group": "OH₂", "length_ang": 2.363, "bond_order": 0.23, "charge": -0.72, "hydrogen_bonds_accepted": 0}, {"atoms": "Ta6–O20", "group": "OH", "length_ang": 1.941, "bond_order": 0.88, "charge": -0.82, "hydrogen_bonds_accepted": 0}]}], "barrier": {"at_25_C_kJ_per_mol": {"ωB97M-V": 66.7, "PBE0-D3(BJ)": 67.3, "r²SCAN-D4": 64.5, "LC-ωPBE-D3(BJ)": 72.0, "ωB97M-V in C-PCM": 79.1}, "range_over_the_methods_kJ_per_mol": 14.6, "that_range_as_percent_of_ωB97M-V's_barrier": 22, "by_ωB97M-V_it_runs": "from intermediate 1 to saddle 4", "its_parts_by_ωB97M-V_kJ_per_mol": {"energy_in_a_vacuum": 71.8, "the_continuum": -9.3, "zero_point_energy": 2.5, "thermal_enthalpy": -2.5, "minus_T_times_entropy": 4.2}, "the_same_rise_by_the_structures'_B3LYP-D4_kJ_per_mol": 72.0}, "rates": [{"celsius": 25, "barrier_by_ωB97M-V_kJ_per_mol": 66.7, "log10_of_the_rate_per_second_with_1_mol_per_L_of_etchant": {"ωB97M-V": 1.1, "PBE0-D3(BJ)": 1.0, "r²SCAN-D4": 1.5, "LC-ωPBE-D3(BJ)": 0.2, "ωB97M-V in C-PCM": -1.1}}, {"celsius": 80, "barrier_by_ωB97M-V_kJ_per_mol": 67.6, "log10_of_the_rate_per_second_with_1_mol_per_L_of_etchant": {"ωB97M-V": 2.9, "PBE0-D3(BJ)": 2.8, "r²SCAN-D4": 3.2, "LC-ωPBE-D3(BJ)": 2.1, "ωB97M-V in C-PCM": 1.0}}, {"celsius": 160, "barrier_by_ωB97M-V_kJ_per_mol": 68.9, "log10_of_the_rate_per_second_with_1_mol_per_L_of_etchant": {"ωB97M-V": 4.6, "PBE0-D3(BJ)": 4.6, "r²SCAN-D4": 4.9, "LC-ωPBE-D3(BJ)": 4.0, "ωB97M-V in C-PCM": 3.2}}], "another_path": {"mechanism": "binding first: the metal takes a new group, beside its waters or in place of one, and the bond breaks afterwards", "points": ["the reactants' complex", "saddle 1", "intermediate 1", "saddle 2", "intermediate 2", {"point": "saddle 5", "what": "Between the two ends of its descents, Ta6–O5 breaks.", "unstable_mode_per_cm": "38i", "that_mode_mostly_changes": ["O5–Ta6"], "free_energy_at_25_C_kJ_per_mol": {"ωB97M-V": -74.8, "PBE0-D3(BJ)": -49.4, "r²SCAN-D4": -71.1, "LC-ωPBE-D3(BJ)": -76.1, "ωB97M-V in C-PCM": -108.7}, "energy_without_thermal_terms_by_ωB97M-V_kJ_per_mol": -154.8, "centre": "Ta6", "centre's_charge": 2.03, "centre's_neighbours": [{"atoms": "Ta6–O5", "group": "OH(Ta), which leaves", "length_ang": 3.217, "bond_order": 0.04, "charge": -0.75, "hydrogen_bonds_accepted": 0}, {"atoms": "Ta6–O7", "group": "OH", "length_ang": 1.915, "bond_order": 0.97, "charge": -0.78, "hydrogen_bonds_accepted": 0, "angle_from_the_leaving_atom": 95}, {"atoms": "Ta6–O9", "group": "OH", "length_ang": 1.89, "bond_order": 1.04, "charge": -0.78, "hydrogen_bonds_accepted": 0, "angle_from_the_leaving_atom": 166}, {"atoms": "Ta6–O12", "group": "O(P)", "length_ang": 2.007, "bond_order": 0.64, "charge": -0.94, "hydrogen_bonds_accepted": 0, "angle_from_the_leaving_atom": 73}, {"atoms": "Ta6–O18", "group": "OH", "length_ang": 1.975, "bond_order": 0.78, "charge": -0.82, "hydrogen_bonds_accepted": 1, "angle_from_the_leaving_atom": 71}, {"atoms": "Ta6–O20", "group": "OH", "length_ang": 1.933, "bond_order": 0.9, "charge": -0.83, "hydrogen_bonds_accepted": 0, "angle_from_the_leaving_atom": 69}]}, "the products' complex"], "barrier_at_25_C_kJ_per_mol": {"ωB97M-V": 69.1, "PBE0-D3(BJ)": 67.9, "r²SCAN-D4": 66.2, "LC-ωPBE-D3(BJ)": 73.3, "ωB97M-V in C-PCM": 77.5}}, "other_minima": [{"point": "intermediate 4", "what": "an intermediate with the bond whole, and a new group other than water on the metal", "molecules": "Ta₂H₁₁PO₁₃ + 4 H₂O", "free_energy_at_25_C_kJ_per_mol": {"ωB97M-V": -125.4, "PBE0-D3(BJ)": -103.9, "r²SCAN-D4": -121.5, "LC-ωPBE-D3(BJ)": -131.5, "ωB97M-V in C-PCM": -155.8}, "energy_without_thermal_terms_by_ωB97M-V_kJ_per_mol": -207.1, "centre": "Ta6", "centre's_charge": 1.99, "centre's_neighbours": [{"atoms": "Ta6–O5", "group": "O(Ta), which leaves", "length_ang": 1.856, "bond_order": 1.12, "charge": -0.74, "hydrogen_bonds_accepted": 0}, {"atoms": "Ta6–O7", "group": "OH", "length_ang": 1.954, "bond_order": 0.84, "charge": -0.78, "hydrogen_bonds_accepted": 1, "angle_from_the_leaving_atom": 94}, {"atoms": "Ta6–O8", "group": "OH", "length_ang": 1.946, "bond_order": 0.86, "charge": -0.78, "hydrogen_bonds_accepted": 1, "angle_from_the_leaving_atom": 95}, {"atoms": "Ta6–O9", "group": "OH₂", "length_ang": 2.236, "bond_order": 0.33, "charge": -0.73, "hydrogen_bonds_accepted": 0, "angle_from_the_leaving_atom": 176}, {"atoms": "Ta6–O12", "group": "O(P)", "length_ang": 2.094, "bond_order": 0.54, "charge": -0.96, "hydrogen_bonds_accepted": 1, "angle_from_the_leaving_atom": 97}, {"atoms": "Ta6–O13", "group": "O(P)", "length_ang": 2.047, "bond_order": 0.64, "charge": -0.96, "hydrogen_bonds_accepted": 0, "angle_from_the_leaving_atom": 99}]}], "ways_into_side_wells": [{"from": "intermediate 1", "to": "intermediate 4", "point": "saddle 6", "what": "Between the two ends of its descents, Ta6–O12 forms.", "unstable_mode_per_cm": "114i", "that_mode_mostly_changes": ["Ta6–O12"], "free_energy_at_25_C_kJ_per_mol": {"ωB97M-V": -97.5, "PBE0-D3(BJ)": -70.2, "r²SCAN-D4": -94.0, "LC-ωPBE-D3(BJ)": -99.9, "ωB97M-V in C-PCM": -138.3}, "energy_without_thermal_terms_by_ωB97M-V_kJ_per_mol": -185.2, "centre": "Ta6", "centre's_charge": 2.01, "centre's_neighbours": [{"atoms": "Ta6–O5", "group": "O(Ta), which leaves", "length_ang": 1.965, "bond_order": 0.77, "charge": -0.8, "hydrogen_bonds_accepted": 0}, {"atoms": "Ta6–O7", "group": "OH", "length_ang": 2.008, "bond_order": 0.71, "charge": -0.83, "hydrogen_bonds_accepted": 1, "angle_from_the_leaving_atom": 169}, {"atoms": "Ta6–O8", "group": "OH", "length_ang": 1.982, "bond_order": 0.77, "charge": -0.8, "hydrogen_bonds_accepted": 1, "angle_from_the_leaving_atom": 88}, {"atoms": "Ta6–O9", "group": "OH", "length_ang": 1.915, "bond_order": 1.0, "charge": -0.75, "hydrogen_bonds_accepted": 0, "angle_from_the_leaving_atom": 99}, {"atoms": "Ta6–O12", "group": "O(P)", "length_ang": 2.851, "bond_order": 0.1, "charge": -1.05, "hydrogen_bonds_accepted": 1, "angle_from_the_leaving_atom": 78}, {"atoms": "Ta6–O13", "group": "O(P)", "length_ang": 2.041, "bond_order": 0.63, "charge": -0.95, "hydrogen_bonds_accepted": 0, "angle_from_the_leaving_atom": 90}, {"atoms": "Ta6–O17", "group": "OH₂", "length_ang": 2.234, "bond_order": 0.36, "charge": -0.71, "hydrogen_bonds_accepted": 0, "angle_from_the_leaving_atom": 87}]}], "net_reaction": {"about": "That bond's reaction with the neutral reagent, between separate molecules in the continuum with no explicit water, each at 1 mol/L but for water, which is pure. Against eight measured equilibria, ωB97M-V's net reactions are 28 kJ/mol (109%) too favourable for the four in which HF replaces a borate's OH, and 6 (47%) off on average for the rest.", "smiles": "O=P(O)(O)O + [O]=[Ta]([OH])([OH])[O][Ta](=[O])([OH])[OH] >> O=P(O)(O)[O][Ta](=[O])([OH])[OH] + [O]=[Ta]([OH])([OH])[OH]", "free_energy_at_25_C_kJ_per_mol": {"ωB97M-V": 1.4, "PBE0-D3(BJ)": 2.4, "r²SCAN-D4": 3.5, "LC-ωPBE-D3(BJ)": 0.1, "CCSD(T)": 5.4, "ωB97M-V in C-PCM": 9.5}, "energy_without_thermal_terms_by_ωB97M-V_kJ_per_mol": 3.3}, "other_saddles_or_held_points": {"about": "These are the structures' own B3LYP-D4 energies, with no thermal terms, above the reactants' complex. None is on the paths above.", "list": [{"between": ["intermediate 2", "an intermediate with the bond whole, and a new group other than water on the metal"], "is_a_saddle": true, "energy_kJ_per_mol": 32.2, "changing_bonds_ang": ["Ta–O 2.88"]}, {"between": ["intermediate 4", "an intermediate with the bond whole, and a new group other than water on the metal"], "is_a_saddle": true, "energy_kJ_per_mol": 47.7, "changing_bonds_ang": ["O–H 1.27", "O–H 1.16"]}, {"between": ["an intermediate with the bond whole, and a new group other than water on the metal", "an intermediate with the bond whole, and a new group other than water on the metal"], "is_a_saddle": true, "energy_kJ_per_mol": 49.7, "changing_bonds_ang": ["O–H 1.36", "O–H 1.66", "O–H 1.10"]}, {"between": ["the products' complex", "an intermediate with the bond whole, and a new group other than water on the metal"], "is_a_saddle": true, "energy_kJ_per_mol": 54.2, "changing_bonds_ang": ["O–Ta 3.34"]}, {"between": ["an intermediate with the bond whole, and a new group other than water on the metal", "an intermediate with the bond whole, and a new group other than water on the metal"], "is_a_saddle": true, "energy_kJ_per_mol": 66.5, "changing_bonds_ang": ["O–H 1.13", "O–H 1.29", "O–H 1.59"]}, {"between": ["an intermediate with the bond whole, and a new group other than water on the metal", "an intermediate with the bond whole, and a new group other than water on the metal"], "is_a_saddle": true, "energy_kJ_per_mol": 76.1, "changing_bonds_ang": ["Ta–O 2.84"]}, {"between": ["the reactants' complex", "an intermediate with the bond whole, and a new group other than water on the metal"], "is_a_saddle": false, "energy_kJ_per_mol": 77.2, "changing_bonds_ang": ["Ta–O 3.74"]}]}, "starts_in_the_search": 9243, "series": ["MO(OH)₂–OMO(OH)₂, in which what changes is the element M", "TaO(OH)₂–OTaO(OH)₂ with each etchant"], "structures_ang": {"the separate cluster": ["O -0.142 1.440 -2.378", "Ta -0.532 1.682 -0.681", "O -2.404 2.093 -0.513", "O 0.510 3.146 0.005", "O -0.118 0.062 0.274", "Ta 0.558 -1.716 0.570", "O 1.246 -2.305 -0.937", "O -0.866 -2.887 1.118", "O 1.922 -1.690 1.924", "H -3.028 2.115 -1.255", "H 1.171 3.635 -0.509", "H -1.169 -3.655 0.610", "H 2.852 -1.922 1.772"], "the reactants' complex": ["O 0.582 0.969 -2.536", "Ta 1.287 -0.604 -1.753", "O 2.342 -2.168 -0.564", "O 2.904 -0.756 -2.810", "O 0.191 -0.605 -0.161", "Ta -0.631 -1.285 1.455", "O -1.083 -1.816 3.264", "O -1.785 -2.525 0.578", "O 0.635 0.334 2.456", "O -1.454 2.793 1.307", "P -0.253 3.080 0.311", "O -0.636 2.774 -1.110", "O -0.104 4.671 0.396", "O 0.999 2.412 0.845", "O 2.535 0.764 -0.458", "O 0.256 -1.899 -2.712", "O -2.720 0.773 -1.161", "O -1.968 0.243 1.486", "O 1.037 -2.401 1.625", "O -2.345 -1.786 -1.978", "H 3.309 -2.147 -0.498", "H 3.800 -1.059 -2.606", "H -2.058 -2.378 -0.365", "H 0.783 1.146 1.885", "H 1.956 -2.333 0.360", "H -3.095 -2.098 -2.506", "H 0.239 4.998 1.246", "H 0.139 1.706 -2.015", "H 3.234 1.242 -0.930", "H 1.518 0.022 2.709", "H 1.977 1.455 0.021", "H 1.251 -2.897 2.427", "H -0.644 -1.838 4.125", "H -2.037 1.458 -1.318", "H -1.650 1.805 1.416", "H -2.583 0.551 -0.213", "H -0.722 -1.945 -2.541", "H -2.699 0.163 2.118", "H -2.507 -0.820 -1.799"], "saddle 1": ["O 0.542 0.283 -2.246", "Ta 1.687 -0.889 -0.978", "O 2.911 -1.592 0.375", "O 3.059 -0.820 -2.370", "O 0.289 -0.363 0.286", "Ta -0.871 -0.404 1.793", "O 0.225 -1.317 3.106", "O -1.747 -2.152 1.585", "O 0.584 1.161 2.567", "O -1.424 2.197 0.804", "P -0.407 2.961 -0.002", "O -0.400 2.549 -1.523", "O -0.926 4.473 -0.047", "O 0.992 2.894 0.585", "O 2.601 1.084 -0.350", "O 0.972 -2.580 -1.446", "O -2.475 -0.051 0.289", "O -2.103 0.530 2.968", "O -1.513 -3.312 -0.880", "O -1.988 -0.873 -2.168", "H 3.542 -1.052 0.872", "H 3.170 -0.172 -3.079", "H -1.579 -2.865 2.218", "H 0.828 1.862 1.896", "H -2.387 0.935 0.225", "H -1.849 -1.818 -1.954", "H -0.338 5.091 -0.514", "H -0.009 1.629 -1.770", "H 3.197 1.489 -0.998", "H 1.416 0.751 2.853", "H 1.992 1.814 -0.014", "H -1.806 -4.235 -0.883", "H 0.282 -2.272 3.248", "H -2.302 -0.391 -0.645", "H -2.349 1.458 2.835", "H -1.672 -2.962 0.032", "H 0.065 -2.940 -1.236", "H 0.875 0.398 -3.148", "H -1.082 -0.498 -2.286"], "intermediate 1": ["O 0.401 1.050 -2.621", "Ta 1.201 -0.583 -1.393", "O 2.043 -1.815 -0.087", "O 2.777 -0.433 -2.519", "O -0.200 -0.139 -0.218", "Ta -1.732 0.080 1.043", "O -1.495 -1.682 1.689", "O -2.941 0.608 2.472", "O -0.106 0.797 2.372", "O -1.684 2.052 0.467", "P -0.614 3.105 0.047", "O -0.457 3.144 -1.454", "O -1.174 4.524 0.556", "O 0.656 2.873 0.847", "O 2.213 1.116 -0.314", "O 0.292 -1.866 -2.452", "O 1.860 -0.960 2.540", "O -3.076 -0.370 -0.304", "O 0.167 -3.583 0.898", "O -2.249 -2.453 -1.949", "H 2.898 -2.219 -0.302", "H 3.463 0.224 -2.698", "H -3.008 1.457 2.931", "H 0.291 1.617 1.969", "H 0.902 -3.030 0.541", "H -2.329 -3.264 -1.424", "H -1.945 4.844 0.058", "H 0.941 1.330 -3.377", "H 1.645 1.816 0.138", "H 0.651 0.141 2.465", "H 2.933 1.577 -0.769", "H 0.557 -4.082 1.633", "H -0.874 -2.428 1.439", "H 2.694 -0.538 2.796", "H -3.509 0.320 -0.831", "H 1.998 -1.266 1.612", "H -0.663 -2.126 -2.282", "H 0.048 1.898 -2.158", "H -2.575 -1.733 -1.358"], "saddle 2": ["O -0.227 -2.827 -0.047", "Ta -1.438 -1.563 -1.084", "O 0.212 -1.742 -2.610", "O -2.733 -1.206 0.276", "O -0.236 -0.161 -0.284", "Ta 1.779 0.258 -0.036", "O 2.037 0.086 -1.988", "O -2.198 -0.337 -2.422", "O 3.518 0.938 0.393", "O -0.116 2.429 3.273", "P -0.173 1.101 2.588", "O 1.152 0.788 1.805", "O -0.311 -0.035 3.683", "O -1.315 0.949 1.560", "O 0.794 4.095 1.284", "O -2.246 -3.120 -1.877", "O -1.085 2.259 -2.153", "O 2.076 -1.589 0.272", "O -0.465 -2.476 2.704", "O 1.090 2.262 -0.616", "H -0.216 -3.769 -0.269", "H -2.584 -0.541 0.977", "H 0.258 2.287 -1.176", "H 1.643 4.486 1.540", "H -2.098 -0.437 -3.381", "H 0.993 2.956 0.104", "H -0.370 -0.967 3.295", "H -0.815 0.402 0.541", "H 0.489 3.588 2.079", "H 3.895 1.463 1.113", "H -2.036 -4.065 -1.866", "H -1.495 1.365 -2.195", "H 0.949 -1.071 -2.508", "H 0.258 -3.010 3.066", "H -0.075 -1.704 -3.536", "H -1.786 2.843 -1.824", "H -0.390 -2.580 1.724", "H 1.292 -2.208 0.176", "H 1.974 0.852 -2.579"], "intermediate 2": ["O -2.400 -2.101 -0.236", "Ta -1.916 -0.400 -1.622", "O -0.842 -1.775 -2.602", "O -2.575 0.684 -0.169", "O -0.149 -0.388 -0.483", "Ta 1.918 -0.012 -0.712", "O 1.658 -0.883 -2.400", "O -1.308 1.101 -2.711", "O 3.647 0.737 -1.096", "O 0.569 2.872 2.359", "P 0.614 1.389 2.150", "O 1.603 1.016 0.990", "O 1.245 0.720 3.457", "O -0.723 0.711 1.851", "O -1.294 -1.878 2.181", "O -3.532 -0.769 -2.500", "O 1.420 -1.905 2.788", "O 2.476 -1.532 0.294", "O 0.836 3.990 -0.120", "O 1.123 1.841 -1.649", "H -1.228 -2.113 -3.425", "H -2.083 0.902 0.655", "H 0.242 1.696 -2.078", "H -2.002 -2.059 0.686", "H -1.175 0.987 -3.666", "H 1.034 2.657 -1.068", "H 1.360 -0.263 3.346", "H -0.392 -0.062 0.426", "H -1.159 -0.893 2.212", "H 3.876 1.516 -1.625", "H -4.318 -1.210 -2.843", "H 1.742 -2.597 3.387", "H 0.787 -1.303 -2.630", "H 1.624 4.555 -0.132", "H 2.187 -1.718 1.224", "H 0.467 -2.101 2.626", "H 0.760 3.664 0.814", "H -2.194 -2.984 -0.585", "H -1.899 -2.091 2.908"], "saddle 3": ["O -2.630 -1.897 -0.622", "Ta -2.080 -0.377 -1.691", "O -0.777 -1.581 -2.683", "O -2.564 1.100 -0.578", "O -0.266 -0.469 -0.157", "Ta 1.811 0.341 -0.444", "O 1.611 -0.527 -2.128", "O -1.072 0.967 -2.824", "O 3.444 1.278 -0.797", "O -0.170 2.677 2.755", "P 0.300 1.286 2.461", "O 1.346 1.255 1.295", "O 1.054 0.743 3.751", "O -0.807 0.293 2.067", "O -1.116 3.280 0.296", "O -3.644 -0.491 -2.803", "O 2.134 -1.653 3.170", "O 2.518 -1.136 0.517", "O -0.276 -3.125 0.351", "O 0.663 1.997 -1.239", "H -0.815 -2.516 -2.432", "H -2.090 1.887 -0.220", "H 0.000 1.676 -1.940", "H -0.148 -1.447 -0.013", "H -0.570 0.611 -3.573", "H 0.116 2.557 -0.622", "H 1.455 -0.160 3.616", "H -0.611 -0.115 0.907", "H -0.843 3.234 1.250", "H 3.560 2.062 -1.355", "H -3.993 0.270 -3.293", "H 2.925 -1.896 3.679", "H 0.775 -0.984 -2.432", "H 0.257 -3.709 -0.211", "H 2.430 -1.340 1.481", "H 1.514 -2.391 3.292", "H -0.015 -3.338 1.261", "H -2.035 -2.555 -0.213", "H -1.392 4.192 0.120"], "intermediate 3": ["O -2.625 -2.313 -0.906", "Ta -2.192 -0.598 -1.695", "O -0.759 -1.561 -2.759", "O -2.804 0.501 -0.241", "O -0.337 -0.660 -0.181", "Ta 1.698 0.450 -0.414", "O 1.540 -0.397 -2.102", "O -1.415 0.964 -2.676", "O 3.268 1.504 -0.674", "O -0.494 2.758 2.597", "P -0.069 1.336 2.388", "O 1.076 1.234 1.309", "O 0.618 0.837 3.739", "O -1.168 0.362 1.978", "O -0.478 3.991 0.206", "O -3.746 -0.569 -2.834", "O 2.153 -1.332 3.243", "O 2.492 -1.017 0.537", "O 0.604 -3.095 0.021", "O 0.450 1.997 -1.212", "H -0.646 -2.506 -2.578", "H -2.357 0.651 0.623", "H -0.297 1.684 -1.816", "H -0.090 -1.636 -0.089", "H -0.996 0.831 -3.540", "H 0.108 2.766 -0.652", "H 1.149 0.003 3.625", "H -0.694 -0.369 0.738", "H -0.495 3.627 1.132", "H 3.430 2.110 -1.415", "H -4.408 -1.276 -2.781", "H 2.972 -1.328 3.765", "H 0.727 -0.863 -2.459", "H 1.478 -2.707 0.228", "H 2.435 -1.124 1.520", "H 1.735 -2.188 3.437", "H 0.345 -3.580 0.819", "H -2.357 -3.219 -1.109", "H 0.147 4.732 0.230"], "saddle 4": ["O -2.852 -1.785 -0.095", "Ta -1.998 -0.439 -1.162", "O -0.983 -1.687 -2.251", "O -2.303 0.961 0.085", "O -0.134 -0.695 0.128", "Ta 2.236 0.941 0.294", "O 2.798 -0.866 0.861", "O -0.706 1.096 -2.101", "O 3.769 2.037 0.554", "O -0.879 2.127 2.047", "P -0.034 1.094 2.758", "O 1.404 1.096 2.117", "O 0.185 1.492 4.293", "O -0.565 -0.319 2.757", "O 1.170 0.092 -3.812", "O -3.369 -0.118 -2.470", "O 1.460 -2.629 -0.799", "O 2.483 0.505 -1.512", "O -3.119 -1.184 2.517", "O 0.784 2.193 -0.223", "H -0.094 -2.051 -2.106", "H -1.817 1.433 0.811", "H -0.135 1.587 -1.435", "H 0.365 -1.521 -0.109", "H -0.096 0.765 -2.804", "H 0.146 2.427 0.486", "H 0.437 2.421 4.434", "H -0.336 -0.733 1.104", "H 1.499 0.560 -4.596", "H 3.986 2.412 1.424", "H -4.035 0.586 -2.432", "H 1.410 -3.525 -0.432", "H 2.564 -1.176 1.749", "H -2.202 -0.843 2.682", "H 2.058 0.291 -2.380", "H 2.151 -2.164 -0.272", "H -3.223 -1.939 3.115", "H -3.021 -1.625 0.874", "H 0.994 -0.818 -4.099"], "the products' complex": ["O 1.847 -0.731 3.368", "Ta 2.447 -0.978 1.578", "O 1.413 0.938 1.123", "O 3.444 -2.618 1.812", "O 4.012 0.165 1.622", "Ta -2.280 0.362 0.098", "O -3.858 1.461 0.390", "O 2.905 -0.911 -0.597", "O -1.262 0.921 1.455", "O 1.105 -1.361 -2.410", "P -0.112 -0.483 -2.412", "O -0.808 -0.526 -1.004", "O 0.060 0.962 -2.825", "O -1.220 -1.086 -3.428", "O -1.678 2.060 -1.229", "O 0.836 -1.762 0.890", "O -0.773 -0.421 3.786", "O -3.463 -0.286 -1.843", "O 1.930 2.166 -1.179", "O -2.931 -1.327 0.796", "H -1.258 -2.059 -3.432", "H 3.034 -3.495 1.858", "H 3.485 -0.213 -0.938", "H 1.732 3.114 -1.139", "H 2.198 -1.087 -1.300", "H -2.588 -1.684 1.630", "H 0.883 -0.619 3.607", "H -2.394 2.553 -1.660", "H -1.013 1.799 -1.940", "H 0.424 0.942 1.233", "H 0.239 -1.424 0.191", "H 1.615 1.407 0.262", "H -4.570 1.581 -0.256", "H 1.284 1.793 -1.827", "H -4.086 0.348 -2.232", "H -1.012 0.094 2.975", "H -1.018 0.149 4.531", "H -2.894 -0.598 -2.578", "H 4.324 0.858 1.024"], "saddle 5": ["O -2.894 -1.148 -0.473", "Ta -1.426 -2.359 -0.304", "O -0.460 -1.332 -2.015", "O -2.077 -3.466 1.144", "O -0.350 -1.240 0.782", "Ta -1.138 1.777 1.571", "O -2.825 1.324 2.357", "O 0.529 -3.469 -0.390", "O -1.164 3.642 1.879", "O 2.458 0.632 -0.612", "P 1.291 1.561 -0.823", "O 0.571 1.861 0.522", "O 1.823 3.046 -1.177", "O 0.281 1.131 -1.868", "O 0.512 5.083 0.388", "O -1.919 -3.625 -1.688", "O 2.580 -2.031 -1.167", "O -1.938 1.343 -0.182", "O 2.016 -0.513 1.847", "O -0.107 0.930 2.969", "H -0.152 -0.366 -1.961", "H -2.588 -4.274 0.984", "H 1.332 -2.913 -0.654", "H 2.684 -1.156 2.129", "H 0.550 -4.263 -0.948", "H 0.709 0.431 2.749", "H 2.296 3.123 -2.022", "H 0.056 5.713 -0.190", "H 0.961 4.458 -0.219", "H -0.553 4.229 1.338", "H -1.403 -4.152 -2.314", "H -0.851 -1.472 -2.891", "H -3.650 0.889 2.105", "H 2.363 -0.082 1.028", "H -1.307 1.309 -0.936", "H 3.409 -2.295 -0.739", "H 2.499 -1.058 -0.994", "H -2.681 -0.180 -0.353", "H 0.563 -1.090 1.128"], "intermediate 4": ["O -1.137 1.671 2.168", "Ta 0.712 1.704 1.852", "O 1.364 0.486 3.155", "O 1.200 3.298 2.802", "O 0.681 0.277 0.466", "Ta 0.024 -1.075 -0.624", "O 1.270 -2.421 0.049", "O 0.805 -0.357 -2.255", "O -0.615 -2.727 -1.990", "O -3.005 0.220 1.159", "P -2.672 -0.813 0.108", "O -1.807 -0.165 -1.077", "O -1.474 -1.764 0.588", "O -3.843 -1.603 -0.406", "O -1.805 2.501 -1.390", "O -3.037 -3.649 -1.898", "O 2.722 1.570 -1.697", "O 2.707 1.933 0.892", "O 1.589 -2.136 2.793", "O 0.223 3.044 0.131", "H 0.945 3.294 -0.467", "H 1.826 4.028 2.699", "H 2.057 0.884 -1.941", "H -1.883 1.098 1.770", "H 0.489 -0.448 -3.166", "H 2.468 -2.461 3.043", "H 1.526 -2.282 1.819", "H -2.629 2.849 -1.014", "H 1.200 -3.359 -0.185", "H -1.876 1.515 -1.309", "H -3.426 -2.930 -1.321", "H 1.452 -0.506 3.048", "H -3.105 -4.465 -1.380", "H 3.204 2.745 1.081", "H 2.760 1.772 -0.107", "H -1.549 -3.130 -1.962", "H -0.340 -2.691 -2.919", "H -0.581 2.839 -0.453", "H 3.562 1.255 -2.063"], "saddle 6": ["O -1.112 0.414 3.795", "Ta 0.412 0.666 2.632", "O 1.408 1.742 3.901", "O 1.319 -0.973 2.916", "O -0.471 0.221 0.998", "Ta -1.235 0.542 -0.784", "O -1.650 0.817 -2.729", "O -0.687 2.439 -0.610", "O -2.985 1.106 -0.248", "O 1.812 -0.712 -3.254", "P 1.476 -0.581 -1.709", "O 1.554 0.880 -1.266", "O -0.054 -0.936 -1.550", "O 2.363 -1.550 -0.984", "O 1.415 -2.877 1.073", "O -0.989 -3.580 -0.009", "O -2.316 -1.399 -0.546", "O 1.991 1.335 1.223", "O 0.110 0.606 -4.736", "O -0.396 2.691 2.019", "H 1.753 2.645 3.879", "H 1.374 -1.729 2.262", "H -3.092 -1.423 0.036", "H -1.922 -0.040 3.517", "H -0.528 2.753 1.028", "H -0.124 -3.369 0.427", "H -2.281 1.524 -2.935", "H 2.006 -3.620 1.269", "H 1.817 -2.401 0.285", "H -1.781 -2.237 -0.351", "H -3.857 0.700 -0.363", "H 0.412 1.500 -4.959", "H -1.472 -4.125 0.632", "H 1.876 1.138 0.230", "H 2.922 1.208 1.460", "H -0.582 0.729 -4.029", "H 1.205 -0.176 -3.860", "H 0.209 2.595 -0.955", "H 0.101 3.477 2.295"]}, "run_times": ["search by a learned potential (OrbMol-v2) plus a model of solvation (39 atoms): 749 s on 32 vCPUs (AMD EPYC).", "convergence of saddles, with the descents to their ends, by B3LYP-D4 in C-PCM water, in PySCF, 20 runs (39 atoms): 806 to 5,123 s each on 16 vCPUs (AMD EPYC, Intel Xeon).", "relaxation of the lowest candidates by B3LYP-D4 in C-PCM water, in PySCF, 12 runs (39 atoms): 170 to 2,024 s each on 16 vCPUs (AMD EPYC, Intel Xeon).", "search by a learned potential (OrbMol-v2) plus a model of solvation, 7 runs (13 to 39 atoms): 122 to 6,144 s each on 16 vCPUs (AMD EPYC).", "vibrations by B3LYP-D4 in C-PCM water, in PySCF, 32 runs (39 atoms): 1,355 to 3,467 s each on 32 vCPUs (AMD EPYC, Intel Xeon).", "def2-TZVPD single points in PySCF, in four functionals in SMD water, and in ωB97M-V also in C-PCM and a vacuum, 23 runs (39 atoms): 1,110 to 2,348 s each on 16 vCPUs (AMD EPYC, Intel Xeon).", "relaxation of the lowest candidates by B3LYP-D4 in C-PCM water, in PySCF, 4 runs (13 to 26 atoms): 303 to 778 s each on 8 vCPUs (AMD EPYC).", "vibrations by B3LYP-D4 in C-PCM water, in PySCF, 4 runs (13 to 26 atoms): 232 to 778 s each on 16 vCPUs (AMD EPYC, Intel Xeon).", "def2-TZVPD single points in PySCF, in four functionals in SMD water, and in ωB97M-V also in C-PCM and a vacuum, 6 runs (8 to 26 atoms): 122 to 909 s each on 4 vCPUs (AMD EPYC).", "search by a learned potential (OrbMol-v2) plus a model of solvation, 2 runs (8 atoms): 161 to 170 s each on 4 vCPUs (AMD EPYC).", "relaxation of the lowest candidates by B3LYP-D4 in C-PCM water, in PySCF, 2 runs (8 atoms): 63 to 66 s each on 4 vCPUs (AMD EPYC).", "vibrations by B3LYP-D4 in C-PCM water, in PySCF, 2 runs (8 atoms): 79 to 147 s each on 4 vCPUs (AMD EPYC)."]}